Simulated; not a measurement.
{"reaction": "WOF4 + H2 → W(O)HF3 + HF", "what": "Exchange of F in tetrafluorooxotungsten with H2, in the gas", "about": "Each species is calculated as one uncharged molecule in vacuum, in its lowest form found, whatever its form in a real solid, liquid or vapour. Molecules are chosen to fill series, and some have never been made.", "series": ["Exchange of X in W(O)X4 with H2, in the gas", "Exchange of F in WOF4 with a co-reactant, in the gas"], "method": {"program": "The DFT code, in Gaussian basis sets, with all electrons and scalar relativity (X2C).", "structures": "Shapes, conformers and spins were searched with the learned potential OrbMol-v2. The lowest few of each spin were then relaxed in PBE0-D3(BJ), which also gave the harmonic vibrations. That used x2c-TZVPPall on C and H, and the energies' basis on other atoms.", "energies": "Single points on those structures, each with a search for lower electronic states, in x2c-TZVPPall (quadruple zeta from K on) with added diffuse functions, and with no counterpoise correction. Open shells are unrestricted, and so is a singlet where that lowers it. Each species has the spin that is lowest in ωB97M-V, which is the main method. ωB97M(2) is a double hybrid.", "CCSD(T)": "On restricted Hartree–Fock orbitals, in x2c-TZVPPall, plus MP2's change on going to x2c-QZVPPall with added diffuse functions. Hf to Hg instead have cc-pwCVTZ-PP and cc-pwCVQZ-PP, with core potentials. The valence is correlated, with any shells just under it, and the rest is frozen. It isn't extrapolated to a complete basis.", "thermal_terms": "An ideal gas at 1 bar, of rigid rotors with PBE0-D3(BJ)'s unscaled harmonic vibrations. The entropy of modes under about 100 cm⁻¹ is damped by Grimme's formula. Only one conformer counts, so entropies and free energies of floppy molecules are rough. All the methods share these terms, and the spin–orbit shift.", "charges_and_bond_orders": "Intrinsic charges and spin populations come from the DFT code's own form of intrinsic atomic orbitals, and bond orders are Wiberg–Mayer indices in similar orbitals.", "spin_orbit_coupling": "Its shift is that of self-consistent two-component PBE0, in a triple-zeta basis with spin–orbit core potentials on heavy atoms. A light degenerate radical has its first-order lowering instead, and a free F, Cl or Br atom has its hydride's shift plus that lowering (an atom's from the DFT code's built-in PBE atom)."}, "check_against_measurements": "This reaction counts as unchecked, as the check had too few cases like it. On 30 measured exchange enthalpies (nearly all the mean, per ligand, of replacing all of a centre's halides, methyls or hydrides with HF or water), ωB97M-V is off by a mean of 5 kJ/mol (11%), and passes the marks that were set beforehand.", "check_of_the_search": "Of 139 random reactions that were searched again, with 2.5 times the effort and other random starts, 0 of 263 species and 2 of 32 saddles came out over 4 kJ/mol lower. The largest fall in a barrier was 41 kJ/mol (13%). The reaction enthalpies moved by a mean of 0.1 kJ/mol (0.04%). That leaves out 1 whose repeat hadn't ended.", "products_less_reactants": {"enthalpy_at_298_K_kJ_per_mol": {"ωB97M-V": 118.1, "PBE0-D3(BJ)": 114.5, "r²SCAN-D4": 137.7, "ωB97M(2)": 120.5, "CCSD(T)": 120.2}, "agreement": "The 5 values agree on its sign. They span 23 kJ/mol, or 20% of ωB97M-V's.", "its_parts_kJ_per_mol": {"ωB97M-V electronic energy": 108.7, "spin–orbit shift": -0.9, "PBE0-D3(BJ) zero-point energy": 12.5, "heating to 298 K": -2.1}, "PBE0-D3(BJ)_entropy_at_298_K_J_per_mol_K": 38, "ωB97M-V_Gibbs_energy_at_1_bar_kJ_per_mol": {"298 K": 107, "500 K": 99, "700 K": 92}, "D3(BJ)_dispersion's_part_of_PBE0's_value_kJ_per_mol": 0.5}, "barrier": {"path": "One step, in the reactant's spin, in which one molecule of the co-reactant binds to the centre, and passes a hydrogen to the leaving ligand's donor atom. No other mechanism was searched, and one may be faster.", "search": "It's the lowest found in 16 tries with the learned potential OrbMol-v2, refined in PBE0-D3(BJ). It was followed downhill to both sides in PBE0-D3(BJ) too.", "check_against_measurements": "This kind of step is unchecked, as the check had no such case. A check on 9 measured activation energies (of β-hydride elimination from alkyls of B, Al and Ga, and of the decay of SiH4, Si2H6 and GeH4) missed its marks, as only 5 gave a saddle in PBE0. With ωB97M-V added for such saddles, 9 of the same cases give one, and ωB97M-V is off by a mean of 10 kJ/mol (6.3%), and most on Si2H6, whose saddle lies under its products. Its changes between like molecules are 83% off, and too few are clear for a verdict.", "from_the_separate_reactants_to_the_saddle_without_tunnelling": {"enthalpy_at_298_K_kJ_per_mol": {"ωB97M-V": 163.7, "PBE0-D3(BJ)": 154.6, "r²SCAN-D4": 157.1, "ωB97M(2)": 160.5, "CCSD(T)": 164.4}, "agreement": "The 5 values agree on its sign. They span 10 kJ/mol, or 6% of ωB97M-V's.", "its_parts_kJ_per_mol": {"ωB97M-V electronic energy": 158.2, "spin–orbit shift": 0.3, "PBE0-D3(BJ) zero-point energy": 12.6, "heating to 298 K": -7.4}, "PBE0-D3(BJ)_entropy_at_298_K_J_per_mol_K": -110, "ωB97M-V_Gibbs_energy_at_1_bar_kJ_per_mol": {"298 K": 196, "500 K": 220, "700 K": 244}, "D3(BJ)_dispersion's_part_of_PBE0's_value_kJ_per_mol": -3.8}, "saddle_in_PBE0-D3(BJ)": {"imaginary_wavenumber_cm⁻¹": 998, "breaking": [{"bond": "H–H", "length_Å": 0.985, "order": 0.44}, {"bond": "W–F", "length_Å": 2.145, "order": 0.3}], "forming": [{"bond": "F–H", "length_Å": 1.223, "order": 0.3}, {"bond": "W–H", "length_Å": 1.912, "order": 0.33}], "moving_hydrogen's_intrinsic_charge_e": 0.3, "centre's_intrinsic_charge_e": 2.16, "atoms_Å": "W 0.000 0.000 0.000; O -0.480 -1.325 0.898; F -0.716 1.306 1.079; F 0.418 -0.891 -1.553; F -0.249 1.582 -1.427; F 1.740 0.356 0.452; H -1.708 0.134 -0.848; H -1.246 0.890 -1.279"}}, "repeat_with_ωB97M-V's_structures": {"barrier": {"enthalpy_at_298_K_kJ_per_mol": {"ωB97M-V": 162.8, "PBE0-D3(BJ)": 153.8, "r²SCAN-D4": 156.3, "ωB97M(2)": 159.9}, "change_from_the_first_kJ_per_mol": {"ωB97M-V electronic energy": -0.1, "zero-point energy": -0.9}}}, "rates": {"method": "Transition-state theory for this one path, with no tunnelling or recrossing, for a free precursor molecule in 100 Pa of the co-reactant. It's capped where the step or its reverse would outrun the collisions of hard spheres 5 Å across. It's the forward rate alone, in the high-pressure limit, so a small molecule at a reactor's pressure can be far slower, and a surface far faster. The rates aren't checked against measurements, and an error of 10 kJ/mol changes one 8-fold at 300 °C. The methods share their entropies, whose error can be tenfold too, and isn't in the spread.", "200 °C": {"log10_of_the_rate_per_s": {"ωB97M-V": -13.9, "PBE0-D3(BJ)": -12.9, "r²SCAN-D4": -13.2, "ωB97M(2)": -13.6, "CCSD(T)": -14.0}, "spread_across_methods_in_powers_of_ten": 1.1, "in_ωB97M-V": {"set_by": "the saddle", "ΔH_kJ_per_mol": 161, "log10_of_the_prefactor_of_exp(−ΔH/RT)_per_s": 3.8}}, "300 °C": {"log10_of_the_rate_per_s": {"ωB97M-V": -10.7, "PBE0-D3(BJ)": -9.9, "r²SCAN-D4": -10.1, "ωB97M(2)": -10.5, "CCSD(T)": -10.8}, "spread_across_methods_in_powers_of_ten": 0.9, "in_ωB97M-V": {"set_by": "the saddle", "ΔH_kJ_per_mol": 160, "log10_of_the_prefactor_of_exp(−ΔH/RT)_per_s": 3.8}}, "400 °C": {"log10_of_the_rate_per_s": {"ωB97M-V": -8.5, "PBE0-D3(BJ)": -7.8, "r²SCAN-D4": -8.0, "ωB97M(2)": -8.3, "CCSD(T)": -8.6}, "spread_across_methods_in_powers_of_ten": 0.8, "in_ωB97M-V": {"set_by": "the saddle", "ΔH_kJ_per_mol": 159, "log10_of_the_prefactor_of_exp(−ΔH/RT)_per_s": 3.8}}}, "species": [{"species": "WOF4", "name": "tetrafluorooxotungsten", "formula": "F4OW", "spin": "singlet", "starts_relaxed": {"by the learned potential": 16, "by DFT, until clearly higher": 3}, "in_PBE0-D3(BJ)": {"bonds_to_the_centre": [{"ligand": "O", "count": 1, "distances_Å": {"W–O": 1.666}, "bond_order": 1.96, "relaxed_force_constant_N_per_m": 1038, "ligand's_intrinsic_charge_e": -0.49}, {"ligand": "F", "count": 4, "distances_Å": {"W–F": 1.843}, "bond_order": 0.77, "relaxed_force_constant_N_per_m": 486, "ligand's_intrinsic_charge_e": -0.45}], "angles_degrees": {"F–W–F": [86, 149], "F–W–O": [105]}, "centre's_charge_e": {"intrinsic": 2.3, "Bader": 3.28}, "dipole_moment_D": 0.4, "highest_filled_level_eV": -11.69, "orbital_gap_eV": 7.7, "zero_point_energy_kJ_per_mol": 34.0, "entropy_at_298_K_J_per_mol_K": 340, "strongest_harmonic_infrared_bands_[cm⁻¹,km/mol]": [[239, 43], [302, 13], [705, 451], [744, 46], [1106, 109]], "atoms_Å": "W 0.000 0.000 0.000; O -1.034 -1.286 0.222; F -0.773 1.410 0.900; F 1.381 -0.655 -1.030; F -0.579 0.834 -1.538; F 1.187 -0.078 1.408"}}, {"species": "H2", "name": "hydrogen", "formula": "H2", "smiles": "[H][H]", "spin": "singlet"}, {"species": "W(O)HF3", "name": "trifluorohydridooxotungsten", "formula": "HF3OW", "spin": "singlet", "starts_relaxed": {"by the learned potential": 16, "by DFT, until clearly higher": 3}, "in_PBE0-D3(BJ)": {"bonds_to_the_centre": [{"ligand": "O", "count": 1, "distances_Å": {"W–O": 1.669}, "bond_order": 1.93, "relaxed_force_constant_N_per_m": 1018, "ligand's_intrinsic_charge_e": -0.5}, {"ligand": "H", "count": 1, "distances_Å": {"W–H": 1.705}, "bond_order": 0.79, "relaxed_force_constant_N_per_m": 243, "ligand's_intrinsic_charge_e": -0.19}, {"ligand": "F", "count": 1, "distances_Å": {"W–F": 1.856}, "bond_order": 0.71, "relaxed_force_constant_N_per_m": 454, "ligand's_intrinsic_charge_e": -0.48}, {"ligand": "F", "count": 2, "distances_Å": {"W–F": 1.84}, "bond_order": 0.81, "relaxed_force_constant_N_per_m": 494, "ligand's_intrinsic_charge_e": -0.44}], "angles_degrees": {"F–W–F": [89, 152], "F–W–H": [81, 135], "F–W–O": [102, 120], "H–W–O": [106]}, "centre's_charge_e": {"intrinsic": 2.05, "Bader": 3.01}, "dipole_moment_D": 0.58, "highest_filled_level_eV": -10.2, "orbital_gap_eV": 6.39, "zero_point_energy_kJ_per_mol": 48.0, "entropy_at_298_K_J_per_mol_K": 335, "strongest_harmonic_infrared_bands_[cm⁻¹,km/mol]": [[619, 51], [698, 252], [749, 76], [1100, 122], [2057, 83]], "atoms_Å": "W 0.000 0.000 0.000; O 0.451 1.028 -1.236; H 1.431 -0.785 0.491; F -1.776 -0.075 0.535; F -0.216 -1.600 -0.882; F 0.390 0.995 1.498"}}, {"species": "HF", "name": "hydrogen fluoride", "formula": "HF", "smiles": "F", "spin": "singlet"}], "run_times": ["search over shapes, conformers and spins, with the learned potential OrbMol-v2, 4 runs (2 to 6 atoms): 10 to 21 s each on 4 vCPUs (AMD EPYC).", "PBE0-D3(BJ) relaxations and vibrations, in the DFT code, 4 runs (2 to 6 atoms): 3 to 369 s each on 4 vCPUs (AMD EPYC).", "single points in four functionals, with PBE0's charges and bond orders, in the DFT code, 8 runs (2 to 8 atoms): 7 to 175 s each on 4 vCPUs (AMD EPYC, Intel Xeon).", "PBE0 single points without and with spin–orbit coupling, in the DFT code, 5 runs (2 to 8 atoms): 3 to 8 s each on 4 vCPUs (AMD EPYC).", "CCSD(T) in a triple-zeta basis, and MP2 in a quadruple-zeta one, in the DFT code, 2 runs (6 to 8 atoms): 30 to 48 s each on 16 vCPUs (AMD EPYC).", "CCSD(T) in a triple-zeta basis, and MP2 in a quadruple-zeta one, in the DFT code, 2 runs (2 atoms): 3 s each on 4 vCPUs (AMD EPYC).", "CCSD(T) in a triple-zeta basis, and MP2 in a quadruple-zeta one, in the DFT code (6 atoms): 37 s on 8 vCPUs (AMD EPYC).", "search for the saddle point, with the learned potential OrbMol-v2 (8 atoms): 66 s on 4 vCPUs (AMD EPYC).", "PBE0-D3(BJ) saddle search and vibrations, in the DFT code (8 atoms): 532 s on 4 vCPUs (AMD EPYC).", "ωB97M-V saddle search, relaxations and vibrations, in the DFT code (8 atoms): 913 s on 8 vCPUs (AMD EPYC)."]}